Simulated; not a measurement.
{"property": "energy of a planar fault", "host": "InN", "host_structure": "wurtzite", "fault": "I1 stacking fault on (0 0 0 1)", "condition": "2×10²⁰ free holes per cm³", "series": ["The I1 stacking fault on (0 0 0 1) in wurtzite InN, by free carriers"], "definition": "The energy is the excess over the perfect crystal, for each unit of the fault's area. The carriers have a uniform background of opposite charge in place of dopants, in the neutral crystal's lattice. The smearing weakens their binding, and a deep level can draw only on the carriers of this short cell.", "method": "r²SCAN, with plane waves and PAW, in a periodic cell of 34 atoms with no vacuum, and one fault in its 49 Å. The stacking defines the structure, so none was searched for. The atoms and the cell relaxed along the normal, keeping the threefold symmetry. The plane waves faded out smoothly about a cutoff of 510 eV, with Gaussian smearing of 0.1 eV, and energies are taken to zero width. It was relaxed on 14×14×1 (generalised) k-points, and its energy is on 29×29×2 (generalised). The DFT code's search for lower electronic states ran on each final structure, on the coarser mesh, and included magnetic ones. HSE06, PBEsol and LDA repeated it as single points on r²SCAN's structures, at 480, 480 and 480 eV. The structures were scaled by 0.998 for PBEsol and 0.988 for LDA, which brings the pure host to that functional's own volume. HSE06 took the coarser mesh, and its energies add r²SCAN's change from that to the finer one. There is no spin–orbit coupling, and no vibration or temperature. Neighbours are listed out to 2.64 Å, or to 1.22 times the nearest one's distance if that is more.", "known_errors": "Against measured intrinsic, I2 and single Shockley faults in 20 semiconductors, the median error was 10% (6 mJ/m²) in r²SCAN, 11% in HSE06, 18% in PBEsol and 29% in LDA. r²SCAN missed by a factor of 1.7 to 4.6 in ZnO, where it was low, and in GaN, InN, BeO, ZnS and ZnSe, where it was high. Other stackings' energies weren't checked. Cells half as long again moved 14 faults' energies by 1.2 mJ/m² (0.5%) on average, and at most by 9 (2.5%). The effect of strain or of carriers hasn't been checked against measurements.", "fault_energy_mJ_per_m2": {"r2SCAN": 41.5, "HSE06": 50.1, "PBEsol": 33.9, "LDA": 33.9}, "agreement": "The methods agree on the sign. They span 16.2, or 41% of their mean size.", "at_the_fault_r2SCAN": {"energy_for_each_cell_of_the_plane_meV": 28.3, "area_of_that_cell_ang2": 10.9, "on_the_coarser_mesh_mJ_per_m2": 41.7, "expansion_along_the_normal_ang": 0.021, "layers_by_cubic_or_hexagonal_stacking": "hhhhhhhhchhhhhhhh", "nearest_inequivalent_atoms": [{"element": "N", "height_ang": -4.65, "stacking": "hexagonal", "neighbours_ang": "3 In at 2.162, 1 In at 2.170", "bader_charge_e": -1.55}, {"element": "In", "height_ang": -3.95, "stacking": "hexagonal", "neighbours_ang": "3 N at 2.162, 1 N at 2.169", "bader_charge_e": 1.56}, {"element": "N", "height_ang": -1.79, "stacking": "hexagonal", "neighbours_ang": "3 In at 2.163, 1 In at 2.169", "bader_charge_e": -1.54}, {"element": "In", "height_ang": -1.09, "stacking": "cubic", "neighbours_ang": "3 N at 2.163, 1 N at 2.175", "bader_charge_e": 1.55}, {"element": "N", "height_ang": 1.09, "stacking": "cubic", "neighbours_ang": "3 In at 2.164, 1 In at 2.175", "bader_charge_e": -1.54}, {"element": "In", "height_ang": 1.79, "stacking": "hexagonal", "neighbours_ang": "3 N at 2.164, 1 N at 2.169", "bader_charge_e": 1.54}, {"element": "N", "height_ang": 3.95, "stacking": "hexagonal", "neighbours_ang": "3 In at 2.162, 1 In at 2.169", "bader_charge_e": -1.55}, {"element": "In", "height_ang": 4.65, "stacking": "hexagonal", "neighbours_ang": "3 N at 2.162, 1 N at 2.169", "bader_charge_e": 1.56}]}, "perfect_crystal_r2SCAN": {"space_group": "P6_3mc (186)", "unstrained_cell_to_which_the_indices_refer": {"a_ang": 3.548, "b_ang": 3.548, "c_ang": 5.722, "alpha": 90.0, "beta": 90.0, "gamma": 120.0}, "bulk_modulus_at_fixed_shape_and_sites_GPa": 140, "unstrained_gap_eV": 0.08, "atoms": [{"element": "N", "neighbours_ang": "3 In at 2.161, 1 In at 2.171", "bader_charge_e": -1.55}, {"element": "In", "neighbours_ang": "3 N at 2.161, 1 N at 2.171", "bader_charge_e": 1.56}]}, "structure_r2SCAN": {"space_group": "R3m (160)", "cell_ang": [[3.548, 0.0, 0.0], [1.774, 3.072, 0.0], [-1.774, 1.024, 48.658]], "atoms_ang": ["In 0.000 0.000 -0.010", "N 1.774 3.072 2.160", "In 3.548 2.048 2.851", "N 3.548 2.048 5.021", "In 1.774 3.072 5.712", "N 1.774 3.072 7.882", "In 3.548 2.048 8.573", "N 3.548 2.048 10.743", "In 1.774 3.072 11.434", "N 1.774 3.072 13.604", "In 3.548 2.048 14.296", "N 3.548 2.048 16.466", "In 1.774 3.072 17.157", "N 1.774 3.072 19.327", "In 3.548 2.048 20.020", "N 3.548 2.048 22.188", "In 1.774 3.072 22.885", "N 1.774 3.072 25.060", "In 1.774 1.024 25.759", "N 1.774 1.024 27.928", "In 1.774 3.072 28.621", "N 1.774 3.072 30.790", "In 1.774 1.024 31.482", "N 1.774 1.024 33.651", "In 1.774 3.072 34.343", "N 1.774 3.072 36.513", "In 1.774 1.024 37.204", "N 1.774 1.024 39.374", "In 1.774 3.072 40.065", "N 1.774 3.072 42.235", "In 1.774 1.024 42.926", "N 1.774 1.024 45.096", "In 1.774 3.072 45.787", "N 1.774 3.072 47.957"]}, "run_times": ["r²SCAN relaxation of the perfect crystal, in the DFT code (4 atoms): 14 s on 8 vCPUs (AMD EPYC).", "r²SCAN relaxation of a fault, with single points of it and of the perfect crystal, in the DFT code, in which at least one calculation stopped for want of memory (34 atoms): 1,012 s on 16 vCPUs (Intel Xeon 6975P-C).", "HSE06 single points on r²SCAN's structures, in the DFT code (34 atoms): 964 s on 32 vCPUs (Intel Xeon).", "PBEsol search for the perfect crystal's volume, in the DFT code (4 atoms): 5 s on 8 vCPUs (AMD EPYC).", "PBEsol single points on r²SCAN's structures, in the DFT code (34 atoms): 401 s on 16 vCPUs (Intel Xeon 6975P-C).", "LDA search for the perfect crystal's volume, in the DFT code (4 atoms): 6 s on 8 vCPUs (AMD EPYC).", "LDA single points on r²SCAN's structures, in the DFT code (34 atoms): 487 s on 16 vCPUs (Intel Xeon)."]}